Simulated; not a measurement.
{"formula": "LuCu6O8I", "space_group": "Fm-3m", "property": "Bader charges", "method": {"name": "r²SCAN, with Bader's analysis of the density", "program": "our DFT code", "known_error": "In our tests on over 100 crystals, our DFT code's and VASP's mean charges of an element differed by 0.01 e in the median, and by about 0.3 e at most, in perchlorates, where our DFT code's match a calculation with all the electrons."}, "notes": ["A Bader charge is not an oxidation state: in a salt it's usually smaller, and in an alloy it also counts how the atoms share the space.", "Our own script averages the atoms' charges, and gives any maximum of the density on a bond between two like atoms of a non-metal or metalloid to those atoms.", "Electrons between the atoms, as in an electride, count as an atom's unless the density has a maximum there.", "The values leave out spin–orbit coupling.", "The remaining notes are on the crystal's structure and ground state.", "Without a U, r²SCAN can turn an insulating oxide or halide with moments into a metal.", "r²SCAN can give a metal moments that are too large, or that the real one lacks, and can choose the wrong order."], "values": {"mean_charges_e": {"Lu": 2.25, "Cu": 1.18, "I": -0.57, "O": -1.1}, "mean_basin_volumes_Å3": {"Lu": 10.9, "Cu": 10.0, "I": 35.1, "O": 11.1}}, "structure": {"cell": {"a": 9.203}, "sites": [["Lu", "4a", 0, 0, 0], ["Cu", "24d", 0, 0.25, 0.25], ["I", "4b", 0.5, 0.5, 0.5], ["O", "32f", 0.1431, 0.1431, 0.1431]], "relaxed_in": "r²SCAN", "starting_structure": "a calculated one, made by putting other elements into a structure from the Materials Project or the Crystallography Open Database and relaxing it with the learned potential PET-OMat"}, "ground_state": {"method": "r²SCAN", "program": "our DFT code", "energy_above_hull_meV_per_atom": 0, "magnetic_order": "ferromagnetic"}, "run_times": {"this_property": ["Our DFT code, r²SCAN single point with Bader charges (16 atoms, 8×8×8 k-mesh, spin-polarised): 13 s on 16 vCPUs (AMD EPYC)."]}}